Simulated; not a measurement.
{"formula": "NaSn2Cl5", "space_group": "Pnnm", "property": "Mössbauer parameters", "of": {"nucleus": "119Sn"}, "method": {"name": "r²SCAN+rVV10", "program": "dft", "known_error": "In our tests its isomer shifts missed 27 measured ones by 0.12 mm/s on average, and its splittings were typically a quarter off, and too large for tin(II)."}, "notes": ["The parameters are for atoms at rest. Velocities are for the γ ray of 23.87 keV. The splitting has the sign of eQVzz, for the excited level's tabulated quadrupole moment Q of −132 mb (Stone, IAEA, INDC(NDS)-0833, 2021). A site's number counts its element's sites in the structure's order.", "The isomer shift is against CaSnO₃ or SnO₂, from the density at the nucleus by a straight line that is fitted to the measured shifts of 27 sites. How well it ranks similar crystals hasn't been tested.", "Spin–orbit coupling is left out, which can move the gradients at and beside Sn. In our tests it moved some heavy elements' by next to nothing, and Bi's in Bi₂Se₃ by over half.", "The remaining notes are on the crystal's structure and ground state.", "The gap of a halide in r²SCAN+rVV10 is typically 25 to 35% too narrow, by our tests."], "caution": "The crystal's structure or ground state is in some doubt; see the notes after the results.", "values": {"sites": {"Sn1": {"isomer_shift_mm_per_s": 3.75, "quadrupole_splitting_mm_per_s": 1.06, "Vzz_1e21_V_per_m2": -12.8, "asymmetry": 0.02, "Vzz_axis": "at 47° to its shortest bond (to Cl)"}, "Sn2": {"isomer_shift_mm_per_s": 3.98, "quadrupole_splitting_mm_per_s": 1.02, "Vzz_1e21_V_per_m2": -12.2, "asymmetry": 0.07, "Vzz_axis": "at 24° to its shortest bond (to Cl)"}}, "mean_isomer_shift_mm_per_s": 3.87}, "structure": {"cell": {"a": 8.155, "b": 11.834, "c": 8.649}, "sites": [["Na", "4e", 0, 0, 0.2484], ["Sn", "4g", 0.0387, 0.3262, 0], ["Sn", "4g", 0.4598, 0.8289, 0], ["Cl", "4f", 0, 0.5, 0.2955], ["Cl", "4g", 0.1625, 0.8996, 0], ["Cl", "4g", 0.3099, 0.439, 0], ["Cl", "8h", 0.1726, 0.2067, 0.2187]], "relaxed_in": "r²SCAN+rVV10", "starting_structure": "a calculated one from the Materials Project"}, "ground_state": {"method": "r²SCAN+rVV10", "program": "dft", "energy_above_hull_meV_per_atom": 0, "magnetic_order": "none"}, "notes_on_the_results": {"notes": ["By Löwdin's projections, Sn1's valence shell holds 1.87 s and 1.43 p electrons, of which the p orbital along the axis of Vzz holds 0.57 electrons, and the two across it 0.43 each on average; Sn2's valence shell holds 1.91 s and 1.36 p electrons, of which the p orbital along the axis of Vzz holds 0.53 electrons, and the two across it 0.41 each on average. These counts move charge from anions to cations, so they compare only between sites with like neighbours, and to about 0.03 electron. In our tests an imbalance of under 0.2 electron followed the gradient poorly. In a few test crystals an s electron was worth about +3.6 mm/s of shift, and a p electron −0.4.", "The remaining notes are on the crystal's structure and ground state.", "Learned potentials relaxed some other structures of this formula and put them higher, and DFT didn't calculate them, so one may still be lower."]}, "run_times": {"this_property": ["r²SCAN+rVV10 single point with electric field gradients (32 atoms, 72 k-points): 23 s on 16 vCPUs (AMD EPYC).", "r²SCAN+rVV10 single point (32 atoms, 72 k-points): 34 s on 16 vCPUs (AMD EPYC).", "Together these used 15 vCPU-minutes."]}}